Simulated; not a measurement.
{"formula": "NiTi2Te4", "space_group": "C2/m", "property": "magnetic moments under pressure", "method": {"name": "r²SCAN, from cells of slightly less and more volume with the shape and atoms relaxed, at 0 K", "program": "dft", "known_error": "In our tests of r²SCAN on three strongly magnetic metals, the net moment's fall with pressure was within 12% of the measured one in two of them, but three times too small in YFe₂, and in 29 crystals whose d ln m/d ln V was 1 or more, another meta-GGA found no magnetic order in half, and typically differed by a factor of two in the rest."}, "notes": ["The values leave out spin–orbit coupling.", "The remaining notes are on the crystal's structure and ground state.", "r²SCAN can give a metal moments that are too large, or that the real one lacks, and can choose the wrong order."], "structure": {"cell": {"a": 14.19, "b": 3.869, "c": 6.71, "beta": 117.49}, "sites": [["Ni", "2a", 0, 0, 0], ["Ti", "4i", 0.2511, 0, 0.2672], ["Te", "4i", 0.1138, 0, 0.4503], ["Te", "4i", 0.378, 0, 0.0424]], "relaxed_in": "r²SCAN", "starting_structure": "a calculated one from the Alexandria database"}, "values": {"log_moment_slope_with_log_volume": 8.46, "hydrostatic_bulk_modulus_GPa": 46.4}, "ground_state": {"method": "r²SCAN", "program": "dft", "energy_above_hull_meV_per_atom": 92, "magnetic_order": "ferrimagnetic"}, "notes_on_the_results": {"notes": ["With 2% less and more volume (steps of 0.02 in ln V), and the shape and atoms relaxed, in the same magnetic order, the pressure changes by +0.93 and −0.93 GPa, which is a bulk modulus of 46.4 GPa. Each 1% of volume changes a by 0.31%, b by 0.31% and c by 0.39%, and the angles too.", "The integral of the spin density's size, which is 0.32 μB per atom, changes by −20.61% when squeezed and by +13.24% when stretched, so d ln m/d ln V is 8.46. The net moment changes by −0.071 and +0.034 μB per formula unit."]}, "run_times": {"this_property": ["r²SCAN relaxation in a fixed cell, 9 runs (7 atoms, 540 k-points, spin-polarised): from 31 s (2 steps) to 83 s (4 steps) on 16 vCPUs (Intel Xeon), summing to 8.5 min."]}}